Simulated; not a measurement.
{"material": "amorphous As₃₇Ge₂₄Se₃₉", "nominal_atomic_percent": {"As": 37.0, "Ge": 24.0, "Se": 39.0}, "how_its_cells_were_made": "A learned potential (a NEP) cooled 6 melts of about 99 atoms (starting temperature 1200 K) at 0.7 K/ps, under 0.3 GPa, and another, PET-MAD, annealed them. VASP, in r²SCAN+rVV10 without spin, then relaxed each glass's atoms and volume at 0 K. The melts were cooled under a load, which was chosen to bring six trial glasses near their measured densities. So fast a quench leaves more disorder than a real glass has, and the composition may really crystallise or unmix.", "cell": "Number 1 of 6. One cell's values scatter about the glass's.", "atoms_in_the_cell": {"As": 36, "Ge": 23, "Se": 38}, "structure": {"method": "A learned potential's quench, last relaxed in r²SCAN+rVV10 by our DFT code.", "cubic_cell_side_angstrom": 13.898, "positions_angstrom": {"As": [[12.12, 13.1, 2.7], [8.66, 2.68, 7.04], [11.88, 7.46, 0.38], [12.49, 4.92, 11.56], [7.41, 11.15, 9.05], [11.95, 12.92, 12.27], [5.15, 3.69, 3.12], [13.87, 10.6, 0.14], [1.5, 0.5, 7.57], [12.64, 8.61, 11.15], [6.86, 13.04, 11.89], [13.67, 6.87, 12.58], [12.77, 9.2, 1.88], [5.55, 12.64, 9.74], [2.93, 0.7, 10.55], [1.2, 8.57, 2.61], [1.85, 11.8, 7.47], [8.51, 12.6, 3.21], [13.79, 0.34, 13.3], [3.9, 4.56, 10.73], [10.12, 12.73, 6.37], [5.22, 5.89, 2.02], [6.6, 1.62, 12.08], [13.08, 5.34, 9.21], [10.15, 12.56, 1.33], [1.17, 12.11, 4.98], [7.19, 1.87, 0.55], [3.03, 5.09, 12.99], [0.48, 0.59, 5.31], [13.44, 7.73, 8.98], [5.42, 5.37, 13.51], [6.61, 4.33, 5.0], [3.06, 4.34, 4.44], [1.49, 13.03, 11.77], [10.33, 0.85, 11.82], [0.28, 12.76, 1.37]], "Ge": [[12.66, 11.97, 6.6], [12.08, 1.69, 2.73], [2.08, 3.02, 10.2], [5.6, 0.18, 1.66], [5.0, 6.24, 7.6], [7.97, 12.92, 7.48], [10.24, 8.25, 10.75], [10.7, 5.34, 8.66], [4.34, 9.0, 9.42], [1.96, 2.09, 3.95], [3.91, 0.52, 3.68], [11.49, 8.31, 7.57], [9.77, 1.12, 5.46], [9.79, 10.71, 4.69], [2.06, 6.08, 9.82], [9.49, 0.8, 0.27], [6.48, 10.39, 6.89], [7.7, 6.03, 2.07], [7.95, 7.82, 13.64], [13.75, 5.22, 3.12], [4.21, 1.34, 12.55], [13.46, 12.97, 10.27], [3.62, 3.21, 6.55]], "Se": [[0.19, 3.11, 11.7], [9.23, 6.12, 10.43], [9.07, 12.9, 10.92], [13.18, 0.73, 8.63], [2.57, 8.27, 10.77], [8.12, 9.19, 5.65], [0.34, 2.77, 2.17], [6.11, 7.4, 9.37], [3.25, 2.92, 0.14], [3.96, 13.34, 0.08], [8.76, 5.58, 13.82], [7.41, 1.15, 8.36], [13.73, 11.03, 8.71], [1.54, 6.29, 1.83], [6.64, 11.94, 1.88], [8.14, 1.06, 3.68], [6.35, 12.48, 5.78], [2.68, 6.58, 7.49], [5.65, 7.74, 13.02], [10.09, 9.73, 8.86], [10.81, 2.66, 0.98], [5.34, 3.93, 8.05], [4.27, 9.52, 7.03], [5.86, 6.59, 5.41], [3.32, 12.1, 3.88], [10.53, 2.98, 8.5], [2.11, 9.58, 0.62], [8.18, 8.39, 2.04], [1.54, 3.33, 7.81], [4.41, 1.0, 6.08], [10.31, 6.48, 6.62], [12.22, 9.61, 5.72], [4.47, 10.86, 10.91], [11.56, 2.57, 4.89], [11.67, 5.85, 2.17], [8.65, 4.77, 3.81], [9.02, 9.5, 12.37], [13.89, 5.02, 5.35]]}}, "density": {"method": "The volume that VASP's r²SCAN+rVV10 gave after the learned potential's quench.", "known_error": "It was about 4% under the measured density in 32 chalcogenide glasses and films.", "g_per_cm3": 4.56}, "thermal_conductivity": {"method": "Calculated by the harmonic theory of Allen and Feldman, in r²SCAN+rVV10 without spin, by our plane-wave PAW DFT code. That relaxed the cell's atoms again at its volume, to 0.003 eV/Å, and found its force constants by perturbation theory, at 300 eV and Γ. They were interpolated to 4×4×4 wavevectors, with the long-ranged forces of the Born charges. A mode's diffusivity sums its couplings to the others by the heat flux, and we gave that sum's delta function a Gaussian's standard deviation of 0.46 meV, which is four spacings of the lower half of the modes. The modes have Bose–Einstein statistics, and the structure is frozen at every temperature. Anharmonicity, the long free paths of sound waves, any electrons' heat and a film's interfaces are left out.", "known_error": "It usually reads low, and it failed its check on changes. For about 35 chalcogenide glasses and films at room temperature, it gave a median of about 0.75 of the measured value, and 0.6 to 1.15 for eight in ten. Most bulk selenides read about 0.7, as did Ge₂Sb₂Te₅, the best-measured film, while one laboratory's films and two Te-rich glasses mostly read high. It followed the changes among bulk Ge–Ga–Se glasses, but among like tellurides it did worse than assuming none. Other temperatures are unchecked, and many such glasses soften or crystallise below 600 K.", "cautions": ["Some of these results are doubtful; see the notes after them."], "at_300_k_w_per_m_k": 0.171, "along_x_y_and_z_at_300_k_w_per_m_k": [0.171, 0.165, 0.178], "by_temperature_w_per_m_k": {"100 K": 0.152, "150 K": 0.163, "200 K": 0.168, "250 K": 0.17, "300 K": 0.171, "400 K": 0.173, "500 K": 0.173, "600 K": 0.174}, "notes_on_the_results": {"cautions": ["In this cell, some interpolated modes away from Γ are imaginary, and are left out."]}}, "dielectric_response": {"method": "Perturbation theory in r²SCAN+rVV10 by our DFT code, on one shifted k-point, with the ions' part from the harmonic modes at Γ. One soft mode can dominate that part in a cell.", "known_error": "These weren't checked against measurements, and defect levels in a quenched cell's gap can inflate them. In 99 chalcogenide cells the electronic constant was a median 6% above that of a method in VASP, and the static one 9%. In this cell, the program warned that the k-points may be too few for this response.", "electronic_dielectric_constant": 9.93, "static_dielectric_constant": 13.8, "mean_born_charges_e": {"As": 0.25, "Ge": 2.14, "Se": -1.53}}, "run_times": ["r²SCAN+rVV10 relaxation, perturbation theory with a field and Allen–Feldman sums in our DFT code (97 atoms): 869 s on 16 vCPUs (AMD EPYC)."]}